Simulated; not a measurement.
{"material": "amorphous Sb₄₃Se₅₇", "nominal_atomic_percent": {"Sb": 43.0, "Se": 57.0}, "how_its_cells_were_made": "A learned potential (a NEP) cooled 6 melts of about 100 atoms (starting temperature 1200 K) at 0.7 to 2.1 K/ps, under 0.3 GPa, and another, PET-MAD, annealed them. VASP, in r²SCAN+rVV10 without spin, then relaxed each glass's atoms and volume at 0 K. The melts were cooled under a load, which was chosen to bring six trial glasses near their measured densities. So fast a quench leaves more disorder than a real glass has, and the composition may really crystallise or unmix.", "cell": "Number 1 of 6. One cell's values scatter about the glass's.", "atoms_in_the_cell": {"Sb": 42, "Se": 56}, "structure": {"method": "A learned potential's quench, last relaxed in r²SCAN+rVV10 by our DFT code.", "cubic_cell_side_angstrom": 14.516, "positions_angstrom": {"Sb": [[10.98, 2.7, 6.0], [13.16, 12.95, 0.75], [6.79, 12.21, 13.43], [10.81, 9.4, 0.86], [12.51, 0.82, 2.31], [12.46, 6.05, 1.67], [3.99, 11.49, 9.19], [4.43, 4.88, 8.87], [3.92, 9.18, 13.57], [6.29, 8.63, 8.84], [4.42, 5.35, 2.1], [1.6, 10.3, 2.56], [2.4, 0.49, 10.06], [6.95, 1.52, 0.47], [14.48, 7.59, 11.24], [13.65, 1.32, 12.77], [8.28, 13.21, 9.34], [11.44, 12.86, 11.73], [5.74, 9.09, 1.27], [6.14, 2.01, 11.06], [4.93, 9.95, 5.46], [12.02, 8.47, 7.07], [1.93, 6.09, 12.73], [1.46, 2.97, 0.94], [10.1, 9.19, 11.02], [9.58, 0.88, 13.84], [9.27, 13.13, 2.6], [1.21, 3.32, 7.31], [0.25, 2.6, 4.64], [4.79, 1.42, 7.11], [8.79, 9.38, 5.21], [8.08, 5.7, 2.69], [5.12, 14.22, 4.84], [7.87, 5.45, 10.6], [11.51, 5.64, 12.5], [1.11, 9.09, 7.01], [6.86, 5.72, 6.03], [0.37, 7.06, 4.1], [12.18, 13.59, 4.74], [11.69, 2.38, 9.71], [1.26, 11.26, 12.04], [3.02, 13.79, 1.39]], "Se": [[0.6, 6.48, 6.61], [10.0, 1.43, 1.96], [1.55, 9.17, 0.14], [12.82, 7.91, 14.44], [9.25, 5.25, 5.06], [3.63, 3.77, 6.32], [12.79, 0.86, 6.54], [6.78, 13.83, 1.97], [6.51, 7.41, 3.99], [6.92, 1.4, 5.61], [8.76, 0.68, 10.87], [1.55, 12.36, 9.61], [8.2, 7.23, 7.74], [9.32, 12.76, 14.0], [6.26, 3.85, 3.18], [9.46, 7.26, 12.77], [13.88, 3.11, 10.89], [4.82, 13.93, 9.56], [13.69, 9.67, 8.62], [5.58, 6.93, 10.73], [3.7, 11.75, 12.93], [12.53, 3.96, 4.33], [5.96, 6.6, 0.35], [11.93, 4.22, 7.91], [11.13, 7.42, 9.52], [13.69, 13.97, 10.95], [0.11, 4.75, 14.06], [10.7, 12.19, 9.36], [10.13, 3.62, 11.42], [12.37, 11.01, 2.27], [3.8, 3.68, 0.17], [0.62, 13.42, 2.42], [1.63, 0.74, 7.61], [1.37, 5.68, 10.19], [4.48, 7.89, 7.1], [8.43, 10.57, 2.89], [1.64, 1.14, 13.34], [10.71, 7.72, 2.86], [3.51, 3.12, 10.54], [3.46, 1.04, 3.29], [3.39, 11.71, 6.63], [6.87, 3.79, 8.69], [9.64, 13.86, 5.13], [2.74, 8.21, 3.72], [7.08, 10.92, 6.53], [5.38, 0.54, 13.18], [7.32, 9.66, 13.79], [14.01, 9.6, 5.05], [2.0, 9.14, 10.73], [7.17, 11.47, 10.92], [1.56, 4.53, 3.44], [10.69, 10.63, 6.49], [3.89, 11.59, 2.6], [12.19, 10.37, 12.25], [10.89, 4.5, 0.24], [6.82, 4.02, 12.58]]}}, "density": {"method": "The volume that VASP's r²SCAN+rVV10 gave after the learned potential's quench.", "known_error": "It was about 4% under the measured density in 32 chalcogenide glasses and films.", "g_per_cm3": 5.18}, "thermal_conductivity": {"method": "Calculated by the harmonic theory of Allen and Feldman, in r²SCAN+rVV10 without spin, by our plane-wave PAW DFT code. That relaxed the cell's atoms again at its volume, to 0.003 eV/Å, and found its force constants by perturbation theory, at 300 eV and Γ. They were interpolated to 4×4×4 wavevectors, with the long-ranged forces of the Born charges. A mode's diffusivity sums its couplings to the others by the heat flux, and we gave that sum's delta function a Gaussian's standard deviation of 0.33 meV, which is four spacings of the lower half of the modes. The modes have Bose–Einstein statistics, and the structure is frozen at every temperature. Anharmonicity, the long free paths of sound waves, any electrons' heat and a film's interfaces are left out.", "known_error": "It usually reads low, and it failed its check on changes. For about 35 chalcogenide glasses and films at room temperature, it gave a median of about 0.75 of the measured value, and 0.6 to 1.15 for eight in ten. Most bulk selenides read about 0.7, as did Ge₂Sb₂Te₅, the best-measured film, while one laboratory's films and two Te-rich glasses mostly read high. It followed the changes among bulk Ge–Ga–Se glasses, but among like tellurides it did worse than assuming none. Other temperatures are unchecked, and many such glasses soften or crystallise below 600 K.", "at_300_k_w_per_m_k": 0.176, "along_x_y_and_z_at_300_k_w_per_m_k": [0.17, 0.184, 0.173], "by_temperature_w_per_m_k": {"100 K": 0.157, "150 K": 0.168, "200 K": 0.172, "250 K": 0.175, "300 K": 0.176, "400 K": 0.177, "500 K": 0.178, "600 K": 0.178}}, "dielectric_response": {"method": "Perturbation theory in r²SCAN+rVV10 by our DFT code, on one shifted k-point, with the ions' part from the harmonic modes at Γ. One soft mode can dominate that part in a cell.", "known_error": "These weren't checked against measurements, and defect levels in a quenched cell's gap can inflate them. In 99 chalcogenide cells the electronic constant was a median 6% above that of a method in VASP, and the static one 9%.", "electronic_dielectric_constant": 10.5, "static_dielectric_constant": 27.0, "mean_born_charges_e": {"Sb": 2.78, "Se": -2.08}}, "notes_on_the_results": {"remarks": ["1 of the 6 melts showed Bragg peaks at first, and ended amorphous only when cooled again, faster."]}, "run_times": ["r²SCAN+rVV10 relaxation, perturbation theory with a field and Allen–Feldman sums in our DFT code (98 atoms): 986 s on 16 vCPUs (AMD EPYC)."]}